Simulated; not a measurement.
{"formula": "Sr4YIn5", "space_group": "P4/mmm", "property": "optical response and colour of a metal", "method": {"name": "r²SCAN", "program": "dft", "known_error": "In our tests on 21 metals, its reflectance near 633 nm missed the measured one by 4 percentage points in the median, but by 19 to 28 in copper, TiN and AuAl₂, and in an earlier test by 38 in VN."}, "notes": ["The spectrum is that of independent particles, without local fields or spin–orbit coupling. The free electrons' damping isn't calculated, but taken as 0.1 eV. The transitions between bands are smeared by 0.1 eV, and their lifetimes, which would smooth peaks and dips, are left out.", "A reflectance is a flat surface's at normal incidence, and the colour is that of its mirror reflection in daylight. They and ε are means over polarisations. The film is free-standing and has that mean ε, and the sunlight is AM1.5G. The sphere is far smaller than the wavelength, and a value for a range is a mean over photon energy. The dip is the lowest clear local minimum from 390 to 750 nm, and its place is only rough.", "The lowest plasmon is taken as the first energy at which ε₁ rises through zero with an ε₂ under 2, or under 5 if that zero is sharp. The strongest peak of energy loss can lie far higher. Over 8 eV ε₁ often grazes zero, so the plasmon can be many eV wide, and another zero could have counted. Its energy hasn't been tested against measurement."], "structure": {"cell": {"a": 3.973, "c": 20.177}, "sites": [["Sr", "2g", 0, 0, 0.1907], ["Sr", "2g", 0, 0, 0.397], ["Y", "1a", 0, 0, 0], ["In", "1d", 0.5, 0.5, 0.5], ["In", "2h", 0.5, 0.5, 0.0833], ["In", "2h", 0.5, 0.5, 0.2946]], "relaxed_in": "r²SCAN", "starting_structure": "a calculated one from the Alexandria database"}, "values": {"unscreened_plasma_energy_of_free_electrons_eV": 4.57, "least_unscreened_plasma_energy_over_polarisations_eV": 3.62, "polarisation_of_plasmon_and_onset": "across c", "lowest_plasmon_eV": 10.63, "interband_onset_eV": null, "reflectance_percent": {"450 nm": 62, "550 nm": 58, "633 nm": 61, "650 nm": 61}, "permittivity_at_633_nm": {"ε1": -7.2, "ε2": 15}, "dip_in_reflectance": {"wavelength_nm": 520, "reflectance_percent": 56}, "interband_ε2": {"0.5 eV": 74, "0.75 eV": 26, "1 eV": 18, "1.25 eV": 18, "1.5 eV": 17, "2 eV": 15, "3 eV": 6.3, "5 eV": 4.9}, "plasmonic_quality_−ε1/ε2_at_633_nm": 0.46, "colour_CIELAB": {"L*": 81, "a*": 3, "b*": -2, "C*": 4}, "sunlight_absorbed_by_an_opaque_piece_percent": 37, "daylight_through_a_10_nm_film_percent": 31, "width_of_hyperbolic_range_eV": 0.0, "absorption_of_a_small_sphere_in_water_um2_per_um3": {"400 to 700 nm": 24, "700 to 1350 nm": 7.1}, "mean_interband_ε2_from_800_to_2500_nm": 25}, "ground_state": {"method": "r²SCAN", "program": "dft", "energy_above_hull_meV_per_atom": 24, "magnetic_order": "none"}, "notes_on_the_results": {"notes": ["The free electrons' plasma energy is 4.57 eV (5.0 across c and 3.6 along c). The plasmon is given for light polarised across c, where the crystal conducts best. With the transitions between bands, the lowest plasmon lies at 10.63 eV, where that polarisation's ε₁ rises through zero and ε₂, with the free electrons' part, is 0.35.", "Up to 8 eV, the mean ε₂ of the transitions between bands has a local peak of 5.0 at 5.1 eV. For light polarised across c, the ε₂ of the transitions between bands is already over 1 at 0.3 eV, the lowest energy that is looked at, so no onset is given. A clear window, in which it stays under 1 just above the plasmon, is looked for only where the plasmon lies under 5 eV.", "The absorption of a small sphere of it in water has no strong, clear peak between 0.5 and 5 eV, but rises to 84 μm² per μm³ by 5 eV. The sphere's plasmon needs ε₁ near −3.5 and a small ε₂.", "From 0.32 eV to 0.41 eV, ε₁ is negative for one polarisation and positive for another. But to count as hyperbolic it has to be larger in size than ε₂ in both, and no such range is 0.05 eV wide. Within that stretch it comes nearest at 0.36 eV, where ε is −169 + 94i across c and 20 + 154i along c."]}, "run_times": {"this_property": ["r²SCAN single point with independent-particle optics (10 atoms, 256 k-points, 128-point k-mesh for the optics, 173 bands, k·p interpolation between the k-points): 1.9 min on 4 vCPUs (AMD EPYC)."]}}